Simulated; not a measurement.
{"material": "amorphous SiO₂/largely crystalline HfO₂ with an oxide layer of Nb", "family": "dipole layers between amorphous silica and largely crystalline hafnia", "design": {"dopant": "Nb", "codopant": null, "share": 50}, "added_cations_1e14_per_cm2": {"Nb": 7.26}, "method": "Learned potentials made this structure. NEP89 quenched the two films, and PET-MAD relaxed them, and then, with every mass set to 25 u, melted the middle of the stack at 5000 K, held it at 3200 K for 4.5 ps, cooled it to 1400 K in 9 ps and then to 100 K, and relaxed it. r²SCAN at 500 eV (PAW, Γ point, dipole correction) then relaxed it for up to 12 steps, towards 0.12 eV/Å. Atoms tagged 0 stayed where the potentials put them, and those tagged 2 moved as one body. The undoped stacks' and crystalline oxides' values were calculated beforehand in the DFT code, with the same PAW files. A threshold shift is the vacuum step of a blank, which is the same stack with a layer of HfO₂, less this stack's.", "check_against_measurements": "This method missed its check: for six elements, differences between mean shifts were 0.32 V off, where 0.25 was allowed and predicting no change gives 0.44. That supports a large change's direction, and not its size. The other quantities are unchecked. No measured shift was compared for Nb.", "limits": "There is no silicon channel, gate metal or fixed charge, and the layer was put at the interface by hand. The potentials have no explicit long-range electrostatics. PET-MAD's energies favour large dipoles more than r²SCAN's do, so it probably exaggerates differences between layers. The slab's free faces can set its gap. The melt's height is fixed by an assumed volume for each oxide, which the added thickness mostly repeats.", "note": "This is one small glass. Its step scatters from glass to glass by 0.6 to 1.2 V, depending on the layer, so only the mean of many is a prediction. A state's shares are as the DFT code divides it among the atoms, and another division would give other shares.", "zero_of_the_shifts": "The blank only adds HfO₂ to HfO₂, which should shift nothing, yet its vacuum step lies 0.26 ± 0.05 V from that of the stack with no layer, for an unknown cause. So the zero of these shifts is unsure by about that much, and those from the blank were mostly more negative than the measured ones. This layer's mean shift is negative from the blank and positive from the stack with no layer, so the calculation doesn't show which way it moves a threshold.", "threshold_shift_of_all_cells_V": {"mean": -0.194, "standard_error": 0.054, "cells": 128, "mean_from_the_stack_with_no_layer": 0.071}, "r2SCAN": {"vacuum_step_hafnia_less_silica_eV": -1.725, "slab_gap_eV": 3.43, "highest_filled_state_shares": {"O": 0.96, "Si": 0.0, "Hf": 0.03, "Nb": 0.01}, "lowest_empty_state_shares": {"O": 0.31, "Si": 0.0, "Hf": 0.02, "Nb": 0.67}, "threshold_shift_V": 0.977, "largest_force_left_eV_per_angstrom": 0.072, "dopants": {"Nb": {"effective_coordination_number": 4.56, "oxygen_bond_angstrom": 1.905, "share_of_its_oxygens_on_Si": 0.15, "share_of_its_oxygens_on_Hf": 0.42}}, "Si_O_Si_bridges": 46, "oxygens_on_one_Si": 4, "O_O_bonds": 0}, "structure_from_the_learned_potentials": {"cell_angstrom": [10.5, 10.5, 30.0], "elements": "O Si Si O Si Si O O O O O O O O Si Si O Si O O Si O Si O O O O O O O O O Si Si Si Si O Si O O O O O O O O O Si Si Si O O Si O Si Si Si O O Si O Si O O O O O O O O Si O O O O Hf O Hf Hf O O Hf O O Hf O O O O O O O O O Hf O O O O Hf Hf O Hf Hf Hf O O Hf O Hf O O Hf Hf Hf O Hf O Hf Hf O Hf O O O O O O O O O O O O Hf O O Hf O O Hf Hf O O O O O Nb O O O Nb Nb O Nb Nb O O O O O Nb O Nb Nb O O O O O O O", "tags": "0011110101001001111010101000011110000011100111111000010001011110000010012121122121112112222211121212122112222122222112121111111221211112222112121111111111111111111111111111", "positions_angstrom": [[3.792, 8.636, 7.8], [7.759, 6.128, 6.067], [9.613, 1.066, 9.506], [5.644, 8.93, 12.571], [0.057, 8.681, 9.072], [2.111, 9.49, 11.169], [2.529, 9.743, 5.871], [4.086, 5.128, 9.977], [0.84, 8.974, 7.674], [9.664, 7.347, 9.108], [9.82, 1.981, 8.202], [0.315, 0.647, 6.182], [1.062, 8.59, 10.333], [5.934, 2.507, 5.776], [5.158, 8.145, 8.541], [6.661, 9.73, 13.509], [7.872, 3.185, 11.883], [3.192, 1.087, 9.237], [3.805, 1.566, 13.02], [5.305, 6.587, 8.159], [0.568, 1.412, 12.053], [7.894, 6.068, 7.678], [4.945, 5.167, 11.359], [7.062, 10.428, 5.73], [6.762, 3.288, 9.455], [6.581, 5.103, 5.618], [7.075, 1.338, 7.928], [5.059, 8.904, 5.493], [7.426, 7.683, 5.658], [5.085, 8.268, 10.144], [3.102, 8.534, 11.995], [5.564, 1.565, 10.803], [7.532, 4.14, 10.591], [0.003, 4.905, 6.205], [1.467, 10.311, 6.955], [2.9, 5.617, 6.0], [6.392, 8.9, 7.798], [5.436, 4.038, 6.084], [4.591, 3.774, 12.07], [5.874, 4.028, 18.998], [8.23, 1.186, 10.379], [0.161, 3.307, 6.052], [8.515, 2.015, 5.879], [6.534, 5.302, 11.089], [1.338, 10.478, 12.193], [0.319, 1.586, 10.456], [3.108, 2.243, 10.404], [8.152, 1.579, 11.976], [6.067, 1.833, 9.189], [7.073, 1.446, 6.31], [10.377, 5.223, 7.804], [4.625, 1.343, 8.508], [3.629, 8.592, 6.164], [8.797, 4.912, 9.918], [6.535, 8.962, 6.159], [9.963, 1.967, 6.582], [4.356, 5.309, 8.423], [1.377, 2.608, 12.752], [9.2, 5.596, 5.484], [4.255, 2.233, 11.614], [3.083, 10.238, 10.12], [4.619, 8.065, 11.696], [9.622, 9.986, 9.218], [1.372, 5.433, 5.532], [4.016, 4.548, 5.412], [2.956, 5.472, 7.625], [5.168, 4.098, 7.699], [2.117, 0.875, 8.029], [9.579, 1.327, 12.708], [3.246, 7.139, 5.592], [9.157, 5.873, 8.657], [7.183, 0.582, 12.798], [4.311, 7.506, 24.587], [7.945, 8.206, 17.05], [0.814, 10.32, 24.542], [6.097, 0.082, 20.454], [2.707, 1.49, 18.957], [0.813, 3.7, 23.053], [4.314, 8.952, 23.065], [8.027, 1.243, 20.232], [6.065, 5.115, 22.571], [2.516, 5.428, 20.44], [8.139, 1.77, 17.252], [4.417, 4.182, 16.764], [4.312, 3.699, 23.055], [4.357, 9.438, 17.313], [2.426, 3.872, 15.275], [6.065, 10.365, 22.581], [0.812, 5.066, 24.528], [7.81, 10.319, 24.542], [7.815, 5.067, 24.528], [2.563, 5.114, 22.572], [7.741, 3.983, 20.842], [9.573, 6.439, 18.687], [2.574, 0.028, 20.45], [7.81, 2.262, 24.583], [0.699, 1.252, 20.446], [7.81, 7.506, 24.586], [5.905, 1.488, 18.918], [6.062, 6.362, 24.158], [7.886, 7.958, 19.156], [4.311, 2.26, 24.586], [0.813, 8.954, 23.068], [1.041, 2.781, 19.068], [7.584, 2.784, 18.906], [2.563, 2.585, 22.77], [9.563, 7.839, 22.776], [7.813, 8.953, 23.066], [9.561, 10.366, 22.586], [6.08, 5.401, 20.488], [6.062, 7.839, 22.775], [2.562, 10.366, 22.583], [9.562, 6.36, 24.158], [9.561, 1.118, 24.167], [2.562, 6.361, 24.158], [0.835, 9.22, 20.939], [9.536, 5.245, 20.421], [0.813, 2.262, 24.582], [9.598, 0.016, 20.534], [6.062, 1.114, 24.164], [4.326, 1.223, 20.899], [0.77, 7.897, 19.163], [6.278, 6.627, 18.691], [4.294, 4.015, 20.989], [0.903, 3.974, 20.813], [4.352, 9.239, 20.834], [7.825, 9.247, 20.953], [9.562, 2.587, 22.772], [4.317, 10.318, 24.539], [5.918, 10.193, 14.873], [4.314, 5.065, 24.528], [0.74, 6.519, 20.717], [7.862, 6.514, 20.649], [2.816, 4.021, 18.902], [4.411, 8.061, 18.934], [9.563, 5.114, 22.57], [6.061, 2.586, 22.771], [7.811, 3.701, 23.053], [2.563, 7.84, 22.775], [2.086, 6.387, 18.596], [4.328, 2.62, 19.466], [2.562, 1.116, 24.165], [9.582, 9.144, 19.057], [0.813, 7.506, 24.587], [0.913, 4.377, 17.416], [2.906, 9.235, 14.865], [4.178, 6.554, 17.387], [2.767, 5.127, 17.005], [4.584, 6.514, 12.155], [9.581, 3.407, 15.765], [4.274, 6.525, 20.373], [5.881, 5.445, 17.07], [4.249, 10.234, 15.719], [9.307, 10.211, 15.696], [8.896, 8.377, 15.518], [1.507, 8.06, 15.437], [7.785, 8.658, 14.022], [0.231, 1.423, 17.773], [3.622, 1.437, 15.799], [0.094, 8.158, 14.316], [7.713, 4.546, 17.424], [2.387, 2.307, 14.399], [9.486, 6.364, 15.867], [9.724, 1.501, 16.279], [9.56, 4.892, 16.934], [0.687, 8.394, 17.02], [2.163, 6.346, 15.619], [0.952, 1.406, 15.118], [6.176, 9.117, 19.067], [2.533, 8.98, 19.092], [9.554, 3.667, 18.993], [6.322, 6.102, 15.546]]}, "structure_after_r2SCAN": {"cell_angstrom": [10.5, 10.5, 30.0], "elements": "O Si Si O Si Si O O O O O O O O Si Si O Si O O Si O Si O O O O O O O O O Si Si Si Si O Si O O O O O O O O O Si Si Si O O Si O Si Si Si O O Si O Si O O O O O O O O Si O O O O Hf O Hf Hf O O Hf O O Hf O O O O O O O O O Hf O O O O Hf Hf O Hf Hf Hf O O Hf O Hf O O Hf Hf Hf O Hf O Hf Hf O Hf O O O O O O O O O O O O Hf O O Hf O O Hf Hf O O O O O Nb O O O Nb Nb O Nb Nb O O O O O Nb O Nb Nb O O O O O O O", "tags": "0011110101001001111010101000011110000011100111111000010001011110000010012121122121112112222211121212122112222122222112121111111221211112222112121111111111111111111111111111", "positions_angstrom": [[3.792, 8.636, 7.8], [7.759, 6.128, 6.067], [9.686, 1.06, 9.498], [5.67, 8.989, 12.539], [0.056, 8.683, 9.071], [2.131, 9.497, 11.169], [2.529, 9.743, 5.871], [4.093, 5.147, 9.984], [0.84, 8.974, 7.674], [9.668, 7.347, 9.112], [9.82, 1.981, 8.202], [0.315, 0.647, 6.182], [1.052, 8.629, 10.343], [5.934, 2.507, 5.776], [5.158, 8.145, 8.541], [6.811, 9.733, 13.385], [7.883, 3.238, 11.891], [3.197, 1.087, 9.228], [3.968, 1.51, 12.939], [5.305, 6.587, 8.159], [0.691, 1.451, 12.018], [7.894, 6.068, 7.678], [4.971, 5.19, 11.35], [7.062, 10.428, 5.73], [6.77, 3.308, 9.446], [6.581, 5.103, 5.618], [7.075, 1.338, 7.928], [5.059, 8.904, 5.493], [7.426, 7.683, 5.658], [5.094, 8.268, 10.141], [3.118, 8.517, 11.979], [5.637, 1.547, 10.757], [7.545, 4.162, 10.578], [0.003, 4.905, 6.205], [1.467, 10.311, 6.955], [2.9, 5.617, 6.0], [6.392, 8.9, 7.798], [5.436, 4.038, 6.084], [4.652, 3.772, 12.049], [6.2, 4.069, 18.706], [8.35, 1.271, 10.385], [0.161, 3.307, 6.052], [8.515, 2.015, 5.879], [6.55, 5.336, 11.054], [1.412, 10.5, 12.221], [0.442, 1.521, 10.414], [3.17, 2.262, 10.379], [8.268, 1.66, 11.962], [6.069, 1.858, 9.15], [7.073, 1.446, 6.31], [10.377, 5.223, 7.804], [4.625, 1.343, 8.508], [3.629, 8.592, 6.164], [8.822, 4.912, 9.918], [6.535, 8.962, 6.159], [9.963, 1.967, 6.582], [4.356, 5.309, 8.423], [1.562, 2.652, 12.633], [9.2, 5.596, 5.484], [4.35, 2.235, 11.544], [3.1, 10.246, 10.12], [4.649, 8.08, 11.695], [9.613, 9.986, 9.2], [1.372, 5.433, 5.532], [4.016, 4.548, 5.412], [2.956, 5.472, 7.625], [5.168, 4.098, 7.699], [2.117, 0.875, 8.029], [9.708, 1.486, 12.703], [3.246, 7.139, 5.592], [9.157, 5.873, 8.657], [7.323, 0.6, 12.71], [4.669, 7.566, 24.297], [8.262, 8.203, 16.778], [1.172, 10.38, 24.252], [6.462, 0.126, 20.162], [3.037, 1.517, 18.677], [1.171, 3.76, 22.762], [4.672, 9.012, 22.775], [8.386, 1.287, 19.923], [6.423, 5.175, 22.281], [2.876, 5.455, 20.147], [8.391, 1.801, 16.941], [4.78, 4.264, 16.441], [4.67, 3.76, 22.765], [4.627, 9.557, 17.149], [2.705, 3.952, 15.068], [6.423, 10.425, 22.291], [1.17, 5.126, 24.237], [8.169, 10.38, 24.252], [8.173, 5.127, 24.238], [2.921, 5.174, 22.282], [8.088, 4.026, 20.547], [9.924, 6.467, 18.407], [2.916, 0.071, 20.169], [8.168, 2.322, 24.293], [1.048, 1.302, 20.171], [8.168, 7.567, 24.296], [6.252, 1.53, 18.643], [6.42, 6.422, 23.867], [8.246, 7.993, 18.873], [4.669, 2.32, 24.296], [1.171, 9.014, 22.778], [1.373, 2.812, 18.77], [7.913, 2.836, 18.608], [2.922, 2.645, 22.48], [9.921, 7.899, 22.486], [8.171, 9.013, 22.776], [9.92, 10.426, 22.296], [6.434, 5.441, 20.197], [6.42, 7.899, 22.484], [2.92, 10.426, 22.293], [9.92, 6.421, 23.868], [9.919, 1.178, 23.876], [2.92, 6.422, 23.867], [1.174, 9.272, 20.66], [9.889, 5.285, 20.13], [1.171, 2.322, 24.292], [9.951, 0.062, 20.24], [6.42, 1.175, 23.874], [4.674, 1.257, 20.609], [1.121, 7.93, 18.896], [6.635, 6.659, 18.421], [4.638, 4.049, 20.698], [1.262, 4.01, 20.508], [4.722, 9.282, 20.554], [8.186, 9.301, 20.664], [9.92, 2.647, 22.482], [4.675, 10.378, 24.249], [6.201, 10.206, 14.805], [4.672, 5.126, 24.238], [1.098, 6.554, 20.441], [8.22, 6.556, 20.372], [3.174, 4.049, 18.593], [4.767, 8.102, 18.674], [9.922, 5.174, 22.28], [6.419, 2.646, 22.481], [8.169, 3.761, 22.763], [2.921, 7.9, 22.485], [2.453, 6.421, 18.322], [4.667, 2.648, 19.181], [2.921, 1.177, 23.875], [9.94, 9.173, 18.772], [1.171, 7.566, 24.296], [1.249, 4.441, 17.163], [3.164, 9.36, 14.675], [4.541, 6.621, 17.1], [3.122, 5.195, 16.728], [4.631, 6.529, 12.175], [9.91, 3.407, 15.521], [4.628, 6.554, 20.096], [6.242, 5.504, 16.777], [4.494, 10.344, 15.56], [9.567, 10.179, 15.446], [9.134, 8.355, 15.198], [1.798, 8.114, 15.148], [7.971, 8.647, 13.736], [0.468, 1.438, 17.536], [3.899, 1.56, 15.665], [0.336, 8.191, 14.064], [8.046, 4.569, 17.151], [2.627, 2.355, 14.246], [9.806, 6.388, 15.599], [9.983, 1.482, 16.015], [9.905, 4.908, 16.654], [1.084, 8.425, 16.767], [2.508, 6.423, 15.357], [1.241, 1.381, 14.955], [6.534, 9.152, 18.788], [2.881, 8.99, 18.869], [9.892, 3.711, 18.703], [6.731, 6.187, 15.281]]}, "run_times": ["melt and quench of 2 cells with the learned potential PET-MAD, 64 runs (172 atoms): 2,460 to 5,323 s each on 4 vCPUs (AMD EPYC, Intel Xeon).", "r²SCAN relaxation, 128 runs (172 atoms): 103 to 619 s each on 16 vCPUs (AMD EPYC, Intel Xeon).", "HSE06 single point, 4 runs (172 atoms): 422 to 573 s each on 16 vCPUs (AMD EPYC)."]}